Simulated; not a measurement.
{"formula": "Ca2MoO4F", "space_group": "C2/m", "property": "orbital make-up of the electronic states", "method": {"name": "r²SCAN+U (U = 2.7 eV on Mo), with Löwdin's projections of the states", "program": "our DFT code", "known_error": "In our tests on eleven compounds of Cr to Ni, VASP's U, which acts on other orbitals than our DFT code's, gave the d states 1 to 9 points more of the valence edge, in one made the lowest empty state another band's, and moved the d states' centre up by up to 0.4 eV and the anion's p down by up to 0.6 in the five where those were compared, while another choice of orbitals often changes a share by 10 to 60% of itself."}, "notes": ["Our DFT code projects the states on free atoms' orbitals, made orthogonal by Löwdin's method, and our own script averages over energy, so counts and shares are approximate.", "A shell's centre is the mean energy of the middle 80% of its filled states, over all its element's atoms, and its marks are the means around their 10% and 90% points. Its count includes its share of the bonds, so a formally empty shell has one too.", "What a shell has below the lowest energy that is counted, as in the 2s bands of N, O and F, is left out, so its count can be short.", "Energies are from the valence-band top, and states are counted down to −12 eV. A shell may have gaps between its marks, so its centre is a mean and needn't be a level. Weight in a distant band can pull a mark far out, and the centre too.", "The U lowers the filled states of the shell that it acts on and raises the empty ones, so these figures depend on its size.", "The shares of the highest filled and the lowest empty state are means over any states that are degenerate with them. Those within 0.3 eV can differ, since a flatter band nearby can outweigh that state.", "The rest of the states lies in shells that aren't named, such as most elements' outer s, or in no orbital, as between the atoms. Most metals' empty p shells aren't projected on, so their neighbours' counts and shares take in part of that weight.", "The empty d shell of Ca is projected on for the shares, and not for the counts.", "The d shell of Ca is wide enough to take in part of the neighbours' states, so its weight in the filled states can be too high.", "The remaining notes are on the crystal's structure and ground state.", "The gap in r²SCAN+U may be too narrow, but a U on Mo or W can also open a gap in a crystal that is really a metal.", "r²SCAN+U can choose the wrong magnetic order, or give one to a crystal that really has none.", "A U can give moments to a compound with one d electron that really has none, as it does the metal SrVO₃, and VO₂, whose ions really pair."], "caution": "The crystal's structure or ground state is in some doubt; see the notes after the results.", "structure": {"cell": {"a": 9.96, "b": 3.184, "c": 6.665, "beta": 115.56}, "sites": [["Ca", "4i", 0.1787, 0, 0.693], ["Mo", "2a", 0, 0, 0], ["O", "4i", 0.1466, 0, 0.2921], ["O", "4i", 0.3882, 0, 0.0599], ["F", "2d", 0, 0.5, 0.5]], "relaxed_in": "r²SCAN+U (U = 2.7 eV on Mo)", "starting_structure": "a calculated one from the Alexandria database"}, "values": {"filled_shells": {"Mo 4d": {"electrons_per_atom": 3.5, "centre_eV": -4.06, "lower_mark_eV": -5.5, "upper_mark_eV": -0.6}, "O 2p": {"electrons_per_atom": 5.0, "centre_eV": -2.84, "lower_mark_eV": -5.0, "upper_mark_eV": -1.3}, "F 2p": {"electrons_per_atom": 5.8, "centre_eV": -4.21, "lower_mark_eV": -4.9, "upper_mark_eV": -2.9}}, "shares_within_0.3_eV_of_the_valence_band_top_percent": {"Mo 4d": 49, "O 2p": 44, "Ca 3d": 2, "the rest": 4}, "shares_within_0.3_eV_of_the_conduction_band_bottom_percent": {"Mo 4d": 63, "O 2p": 30, "Ca 3d": 3, "the rest": 3}, "shares_of_the_highest_filled_state_percent": {"O 2p": 51, "Mo 4d": 42, "Ca 3d": 2, "the rest": 4}, "shares_of_the_lowest_empty_state_percent": {"Mo 4d": 64, "O 2p": 30, "Ca 3d": 3, "the rest": 3}}, "ground_state": {"method": "r²SCAN+U", "program": "our DFT code", "energy_above_hull_meV_per_atom": 78, "magnetic_order": "antiferromagnetic"}, "notes_on_the_results": {"notes": ["The remaining notes are on the crystal's structure and ground state.", "In its magnetic order, a distortion shifts atoms by up to 0.06 Å, which is averaged out in the structure that is given.", "The electrons with a U may settle in several states, and this is the lowest that a search found in this cell.", "A U works against bonds between atoms of Mo or W, and favours moments in their place. In this crystal, atoms of Mo or W have moments, and their polyhedra share edges or faces. Not all such neighbours really bond. But if these do, their moments, their couplings and the gap may be false, and a form with shorter bonds may be more stable. An oxide may also seem much more stable than it is: of 36 with such moments, the U lowered the energy above the hull in 28, and by over 100 meV per atom in 11."]}, "run_times": {"this_property": ["Our DFT code, r²SCAN+U single point with density of states, 2 runs (32 atoms, 4×4×4 k-mesh, 576-point k-mesh for the density of states, spin-polarised): 2.5 to 2.7 min each on 16 vCPUs (AMD EPYC).", "Of these, the runs added for the analysis of the shells (methods run: r²SCAN+U) used 39 vCPU-minutes.", "Of these, the runs added for the analysis of the band edges (methods run: r²SCAN+U) used 43 vCPU-minutes.", "A calculation may also rest on runs that weren't added for it."]}}